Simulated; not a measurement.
{"formula": "Ti2PS", "space_group": "R3m", "property": "plasma frequency and Fermi velocity", "method": {"name": "r²SCAN", "program": "The DFT code and BoltzTraP2 26.3.1", "known_error": "In our tests on 28 metals, its plasma frequencies missed the measured ones by 13% in the median and were mostly too high, most of all in the magnets Fe and FeSn, at 1.7 and 2.6 times the measured."}, "notes": ["BoltzTraP2 interpolated the bands from 396 irreducible k-points. The sums over the Fermi surface are at 300 K, without spin–orbit coupling. The plasma frequency is Drude's, unscreened. All electrons are taken to have one mean free path λ, which isn't calculated. Correlations that make electrons heavier are left out."], "structure": {"cell": {"a": 3.441, "c": 18.063}, "sites": [["Ti", "3a", 0, 0, 0], ["Ti", "3a", 0, 0, 0.1803], ["P", "3a", 0, 0, 0.5902], ["S", "3a", 0, 0, 0.4212]], "relaxed_in": "r²SCAN", "starting_structure": "a calculated one from the Alexandria database"}, "values": {"plasma_frequency_eV": 3.82, "rms_fermi_velocity_1e5_m_per_s": 3.5, "resistivity_times_mean_free_path_1e-16_ohm_m2": 12.1, "lowest_plasma_frequency_eV": 3.68, "highest_plasma_frequency_eV": 4.1, "resistivity_times_mean_free_path_along_best_axis_1e-16_ohm_m2": 10.4, "resistivity_times_mean_free_path_along_worst_axis_1e-16_ohm_m2": 13.2}, "ground_state": {"method": "r²SCAN", "program": "dft", "energy_above_hull_meV_per_atom": 120, "magnetic_order": "none"}, "notes_on_the_results": {"notes": ["The plasma frequency is 3.68 eV in the ab plane and 4.10 along c, with a root mean square of 3.82. On their own k-mesh, these sums have 0.71 states per eV and atom at the Fermi level.", "The resistivity times λ is 13.2 × 10⁻¹⁶ Ω m² in the ab plane and 10.4 along c, with a harmonic mean of 12.1."]}, "run_times": {"this_property": ["r²SCAN single point with band energies, 3 runs (4 atoms, 864 k-points): from 7 s (bands at 396 k-points) to 18 s (bands at 320 k-points) on 4 vCPUs, summing to 40 s.", "BoltzTraP2, band interpolation and Boltzmann transport, 2 runs (4 atoms, 5 bands): 4 s (132 irreducible k-points) and 5 s (396 irreducible k-points) on 4 vCPUs (AMD EPYC).", "Together these used 3.3 vCPU-minutes."]}}